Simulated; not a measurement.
{"formula": "Zr8Zn", "space_group": "I4/mmm", "property": "plasma frequency and Fermi velocity", "method": {"name": "r²SCAN", "program": "The DFT code and BoltzTraP2 26.3.1", "known_error": "In our tests on 28 metals, its plasma frequencies missed the measured ones by 13% in the median and were mostly too high, most of all in the magnets Fe and FeSn, at 1.7 and 2.6 times the measured."}, "notes": ["BoltzTraP2 interpolated the bands from 1740 irreducible k-points. The sums over the Fermi surface are at 300 K, without spin–orbit coupling. The plasma frequency is Drude's, unscreened. All electrons are taken to have one mean free path λ, which isn't calculated. Correlations that make electrons heavier are left out."], "structure": {"cell": {"a": 9.632, "c": 4.306}, "sites": [["Zr", "8h", 0.3366, 0.3366, 0], ["Zr", "8i", 0.3318, 0, 0], ["Zn", "2a", 0, 0, 0]], "relaxed_in": "r²SCAN", "starting_structure": "a calculated one from the Alexandria database"}, "values": {"plasma_frequency_eV": 2.68, "rms_fermi_velocity_1e5_m_per_s": 2.43, "resistivity_times_mean_free_path_1e-16_ohm_m2": 17.9, "lowest_plasma_frequency_eV": 2.64, "highest_plasma_frequency_eV": 2.71, "resistivity_times_mean_free_path_along_best_axis_1e-16_ohm_m2": 17.3, "resistivity_times_mean_free_path_along_worst_axis_1e-16_ohm_m2": 18.1}, "ground_state": {"method": "r²SCAN", "program": "dft", "energy_above_hull_meV_per_atom": 72, "magnetic_order": "none"}, "notes_on_the_results": {"notes": ["The plasma frequency is 2.71 eV in the ab plane and 2.64 along c, with a root mean square of 2.68. On their own k-mesh, these sums have 1.04 states per eV and atom at the Fermi level.", "The resistivity times λ is 18.1 × 10⁻¹⁶ Ω m² in the ab plane and 17.3 along c, with a harmonic mean of 17.9."]}, "run_times": {"this_property": ["r²SCAN single point with band energies (9 atoms, 320 k-points, bands at 48 k-points): 17 s on 4 vCPUs (AMD EPYC).", "r²SCAN single point with band energies, 8 runs (9 atoms, 320 k-points): from 9 s (bands at 110 k-points) to 41 s (bands at 1,740 k-points) on 16 vCPUs (AMD EPYC), summing to 2.4 min.", "BoltzTraP2, band interpolation and Boltzmann transport, 5 runs (9 atoms): from 4 s (10 bands, 48 irreducible k-points) to 30 s (11 bands, 1,740 irreducible k-points) on 4 vCPUs (AMD EPYC), summing to 52 s.", "Together these used 42 vCPU-minutes."]}}